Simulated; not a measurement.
{"formula": "Fe7Co", "space_group": "Im-3m", "property": "surface energy and work function", "of": {"face": "(1 0 0)", "terminations": ["Fe3Co, with 4 Fe at 1.42 Å beneath it as cut", "4 Fe, with Fe3Co at 1.42 Å beneath it as cut"]}, "method": {"name": "r²SCAN on a slab", "program": "dft", "known_error": "In our r²SCAN tests on four faces of Fe and Ni, work functions were 0.25 to 1.0 eV too low, and Fe's mean surface energy matched measurement; other magnets' are untested."}, "notes": ["The slab was started in the crystal's magnetic order, and no other was tried at the face.", "The surface stress is rough: in our test on one face of a metal, it went from 0.8 to 1.9 N/m with the mesh and the thickness.", "The moments are sizes, for each element's outermost atoms, however deep those lie. Each is within a sphere whose radius is about 0.4 of its atom's shortest bond, so a change in that bond at the face changes the value by that alone.", "The cut breaks 55.5 Fe–Fe (2.47 to 2.85 Å) and 18.5 Fe–Co (2.47 to 2.85 Å) bonds per nm², for the two new faces together.", "The slab's two sides differ, so its energy and stress are their means, and any pair of numbers is in the order of the terminations.", "The slab is bare and stoichiometric. A learned potential (PET-OMat) chose its cut and starting positions, from which r²SCAN relaxed it, with its middle held. A reconstruction may have been missed, and no other thickness was tried.", "The remaining notes are on the crystal's structure and ground state.", "r²SCAN puts the magnetic metals Cr, Fe and Co too low in energy beside many of their compounds, so one that has been made can seem unstable, most of all where that element is among its competing phases.", "r²SCAN can give a metal moments that are too large, or that the real one lacks, and can choose the wrong order."], "caution": "Some of these results are doubtful; see the notes after them.", "values": {"mean_surface_energy_J_per_m2": 2.54, "work_function_eV": [3.71, 3.69], "mean_tensile_surface_stress_averaged_over_directions_N_per_m": 2.3, "outer_atoms_move_out_from_slab_middle_A": [{"Fe": -0.01, "Co": -0.11}, {"Fe": -0.04}], "moment_within_spheres_of_topmost_atoms_μB": [{"Fe": 3.17, "Co": 2.03}, {"Fe": 3.18, "Co": 1.93}], "their_moment_within_spheres_in_the_crystal_μB": [{"Fe": 2.73, "Co": 1.93}, {"Fe": 2.82, "Co": 1.93}]}, "structure": {"cell": {"a": 5.694}, "sites": [["Fe", "6b", 0, 0.5, 0.5], ["Fe", "8c", 0.25, 0.25, 0.25], ["Co", "2a", 0, 0, 0]], "relaxed_in": "r²SCAN", "starting_structure": "a calculated one from the Materials Project", "slab": {"atoms": 32, "thickness_A": 11.4, "surface_cell": {"a": 5.69, "b": 5.69, "gamma": 90.0}}}, "ground_state": {"method": "r²SCAN", "program": "dft", "energy_above_hull_meV_per_atom": 8, "magnetic_order": "ferromagnetic"}, "notes_on_the_results": {"notes": ["The crystal itself has a stress across the face that comes to 0.4 N/m, so the surface stress may be off by about as much."]}, "run_times": {"this_property": ["The learned potential PET-OMat, first guess at the structure, which DFT may not use (8 atoms): 8 s on 4 vCPUs (Intel Xeon).", "The learned potential PET-OMat, screening and relaxations of candidate slabs, 3 runs (at most 96 atoms): from 32 s (1 face) to 87 s (7 faces) on 16 vCPUs, summing to 2.8 min.", "r²SCAN relaxation in a fixed cell, 3 runs (spin-polarised, cell with vacuum): from 60 s (32 atoms, 49 k-points, 5 steps) to 3.9 min (40 atoms, 40 k-points, 5 steps) on 16 vCPUs (AMD EPYC), summing to 6.0 min.", "r²SCAN single point, 3 runs (spin-polarised, cell with vacuum): from 61 s (32 atoms, 100 k-points) to 3.7 min (40 atoms, 77 k-points) on 16 vCPUs, summing to 6.0 min.", "r²SCAN single point, 3 runs (8 atoms, spin-polarised): from 71 s (2,156 k-points) to 1.9 min (2,300 k-points) on 4 vCPUs (AMD EPYC), summing to 4.7 min.", "Together these used 4.3 vCPU-hours.", "These runs were for 3 cuts of its faces together."]}}